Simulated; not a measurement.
{"formula": "La3In2Al", "space_group": "P-3m1", "property": "relaxed structure and formation energy", "method": {"name": "r²SCAN", "program": "dft", "known_error": "On alloys and other crystals with few anions or none in our tests, it missed measured formation enthalpies by 0.05 eV per atom and volumes by 1.5% on average. Its competing phases and elements may have used any of our builds. Put on one zero, their energies agreed within 0.13 meV per atom in nine of ten, but about one magnetic run in fifty ended in another state."}, "notes": ["A learned potential took the relaxation's first steps, and DFT finished it. No distortion of lower symmetry was looked for, except any that an order of spins or orbitals brings, so the crystal may be unstable against one.", "The hull is built from a list of measured and predicted phases of these elements, in the same method. Most of those were relaxed by a learned potential and then loosely by DFT, which in a few left the potential's cell as it was.", "The states at the Fermi level are averaged over about 0.1 eV.", "A label such as La1 counts that element's sites, in the structure's order.", "The formation energy is relative to double hcp La, tetragonal In and fcc Al.", "Our list of phases has no other structure of this formula, so none was compared."], "structure": {"cell": {"a": 5.534, "c": 13.56}, "sites": [["La", "2c", 0, 0, 0.2456], ["La", "2d", "1/3", "2/3", 0.0832], ["La", "2d", "1/3", "2/3", 0.588], ["In", "1a", 0, 0, 0], ["In", "1b", 0, 0, 0.5], ["In", "2d", "1/3", "2/3", 0.3344], ["Al", "2d", "1/3", "2/3", 0.8348]], "relaxed_in": "r²SCAN", "before_relaxation": {"source": "a calculated one from the Alexandria database", "space_group": "P-3m1", "cell": {"a": 5.522, "c": 13.559}, "sites": [["La", "2c", 0, 0, 0.2451], ["La", "2d", "1/3", "2/3", 0.083], ["La", "2d", "1/3", "2/3", 0.5882], ["In", "1a", 0, 0, 0], ["In", "1b", 0, 0, 0.5], ["In", "2d", "1/3", "2/3", 0.3341], ["Al", "2d", "1/3", "2/3", 0.835]]}}, "values": {"formation_energy_eV_per_atom": -0.545, "energy_above_hull_meV_per_atom": 50, "cohesive_energy_eV_per_atom": 3.91, "band_gap_eV": 0.0, "states_at_fermi_level_per_eV_per_atom": 0.35, "unenhanced_sommerfeld_coefficient_mJ_per_K2_per_mol_of_atoms": 0.84, "density_g_per_cm3": 6.22, "volume_Å3_per_atom": 29.97, "magnetic_order": "none", "dimensions_of_bonding": 3, "is_polar": false, "nearest_neighbours_Å": {"La–In": 3.33, "La–Al": 3.35}, "neighbours": {"La1": "5 In (1 at 3.33, 3 at 3.41 and 1 at 3.45 Å), 3 Al at 3.38 Å and 6 La (3 at 3.88 and 3 at 3.91 Å)", "La2": "4 Al (1 at 3.37 and 3 at 3.38 Å), 4 In (3 at 3.39 and 1 at 3.41 Å) and 6 La (3 at 3.88 and 3 at 3.91 Å)", "La3": "1 Al at 3.35 Å, 7 In (3 at 3.36, 3 at 3.41 and 1 at 3.44 Å) and 6 La (3 at 3.91 and 3 at 3.99 Å)", "In1 and In3": "8 La at 3.33 to 3.44 Å", "In2": "8 La (6 at 3.41 and 2 at 3.45 Å)", "Al": "8 La (1 at 3.35, 1 at 3.37 and 6 at 3.38 Å) [cube]"}, "shortest_distances_of_other_pairs_Å": {"In–Al": 3.9, "In–In": 3.91}, "lowest_mixture_of_other_formulas": [{"formula": "LaIn", "space_group": "I4/mmm", "share_of_atoms": 0.667, "formation_energy_eV_per_atom": -0.66, "structure_is_from": "our own calculations"}, {"formula": "LaAl", "space_group": "Cmcm", "share_of_atoms": 0.333, "formation_energy_eV_per_atom": -0.466, "structure_is_from": "the Materials Project"}], "energy_above_that_mixture_meV_per_atom": 50}, "notes_on_the_results": {"notes": ["No lower state came from starting with parallel spins."]}, "run_times": {"relaxation_and_ground_state": ["The learned potential PET-MAD, first guess at the structure, which DFT may not use (12 atoms): 12 s on 4 vCPUs (AMD EPYC).", "r²SCAN single point, 5 runs (12 atoms): from 13 s (144 k-points, light settings) to 27 s (144 k-points, spin-polarised, light settings) on 4 vCPUs (AMD EPYC), summing to 1.7 min.", "r²SCAN relaxation (12 atoms, 144 k-points, 5 steps): 11 s on 16 vCPUs (AMD EPYC).", "r²SCAN single point with band energies (12 atoms, 144 k-points, bands at 69 k-points): 7 s on 16 vCPUs (AMD EPYC).", "Together these used 12 vCPU-minutes."]}}